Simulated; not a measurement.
{"material": "amorphous Y₂O₃ on monolayer MoSe₂", "family": "amorphous insulators on monolayer channels", "design": {"channel": "MoSe2", "host": "Y", "guest": null, "share": 0.4, "nitrogen": 0}, "what": "one periodic stack of partly crystallised Y₂O₃ and monolayer MoSe₂, with two interfaces", "formula": "Mo12Y46H8O73Se24", "method": "A stack is periodic, with one perfect trigonal prismatic sheet of 12 formula units between the two faces of a film of the insulator. The film was melted and quenched alone by the learned potential PET-MAD, with every mass set to 25 u, and four hydrogens on each face, which extra anions balance (two H₂O in an oxide). Restraints kept it within 21 Å, the anions apart, and each hydrogen on an anion near its face. That potential, with D3's dispersion, laid the sheet on the film and set the stack's height. Then r²SCAN+rVV10 relaxed its atoms for up to about eight steps at Γ, and r²SCAN at one other k-point lined up the sheet and the film's middle by the potentials at their atoms. The insulator's edges are medians over 6 cells of the glass alone, which PET-MAD quenched and r²SCAN relaxed. They are from PBE0 with 1/ε∞ of exact exchange, in one snapshot of PET-MAD's zero-point and 300 K vibrations. The sheet is cut from the 2H crystal, as r²SCAN+rVV10 relaxes that. Its edges are the free sheet's in HSE06, each moved as spin–orbit coupling moves r²SCAN's. The code is our DFT code, but for the crystal, the spin–orbit shifts and the glass's ε∞, which are VASP's.", "check_against_measurements": {"summary": "This method failed its check, against 20 barriers for holes by photoemission on MoS₂ and WS₂ of one or more layers. A change of insulator was 1.31 eV off (root mean square), where 0.5 was allowed and predicting no change gives 1.28. The values were 1.0 eV off, and the worst, one each of TiO₂ and ZnO, 2.5 eV. Three changes of channel on silica were 0.95 eV off, against 0.57. Six conduction edges by internal photoemission were from 0.4 eV too low to 1.4 eV too high. These figures are from before hydrogen was tethered to the anions in the melt. The channel's gap, which the barrier for electrons subtracts, is unchecked, as are the density, the permittivity and the bonds.", "properties": {}}, "caveats": ["The barriers rest on the dipoles of the film's faces, which the potential and the assumed amount of hydrogen set, and the standard errors leave that out. The potential feels no long-range field, and nothing keeps a film unpolarised. So a stack's barriers are for the film's middle, between faces whose own can differ by 2 eV. An insulator that is grown on a sheet may meet it quite differently, and its screening of the sheet's gap isn't included.", "A stack has a gap if r²SCAN gives it over 0.3 eV at its one k-point. The others are averaged in, and the mean is unsound if they are the majority.", "By our own rule, a cell is partly crystallised if its cations' strongest Bragg peak is over half a perfect crystal's. Glassy ones have 0.15 to 0.4 of it, and some lie between.", "The hybrid's gaps of these glasses can miss those of real films by about 2 eV either way. Silica's is 9.9 eV against a measured 8.9 (Afanas'ev and Stesmans, 2000).", "The quick quench leaves defects in some films, such as molecules of water, or silicon with under four anions."], "this_stack": {"electron_barrier_ev": 2.631, "hole_barrier_ev": 1.035, "r2scan_gap_at_one_k_point_ev": 1.298}, "mean_of_all_stacks": {"electron_barrier_ev": 2.875, "hole_barrier_ev": 0.791, "percent_with_a_gap": 100.0}, "partly_crystallised": true, "strongest_bragg_peak_of_the_cations": 0.71, "closest_pair_across_without_hydrogen": {"atoms": "Se–O", "angstrom": 2.66}, "hydrogens_on_no_anion": 0, "oxygens_with_two_or_more_hydrogens": 0, "quench_ps": 15.3, "structure_from_learned_potential": {"lattice_angstrom": [[11.46, 0.0, 0.0], [-5.73, 9.924, 0.0], [0.0, 0.0, 24.918]], "sites_fractional": [["Mo", 0.1824, 0.6613, 0.0563], ["Se", 0.8452, 0.3262, 0.9922], ["Se", 0.8479, 0.33, 0.1245], ["Mo", 0.3454, 0.9919, 0.0577], ["Se", 0.0141, 0.6603, 0.99], ["Se", 0.0162, 0.6601, 0.1222], ["Mo", 0.1801, 0.1608, 0.057], ["Se", 0.8458, 0.8253, 0.9931], ["Se", 0.8464, 0.8234, 0.1242], ["Mo", 0.3458, 0.4925, 0.0567], ["Se", 0.0121, 0.1588, 0.9913], ["Se", 0.0155, 0.1625, 0.1248], ["Mo", 0.5124, 0.8262, 0.0586], ["Se", 0.179, 0.4923, 0.9901], ["Se", 0.1802, 0.4942, 0.123], ["Mo", 0.51, 0.3255, 0.0565], ["Se", 0.1799, 0.993, 0.9905], ["Se", 0.1795, 0.9943, 0.123], ["Mo", 0.6766, 0.6582, 0.0578], ["Se", 0.3456, 0.3263, 0.9895], ["Se", 0.346, 0.3272, 0.1236], ["Mo", 0.8494, 0.9947, 0.0596], ["Se", 0.5129, 0.6611, 0.9911], ["Se", 0.511, 0.6582, 0.1244], ["Mo", 0.681, 0.1608, 0.0592], ["Se", 0.3489, 0.828, 0.9907], ["Se", 0.3453, 0.8263, 0.1244], ["Mo", 0.8467, 0.4941, 0.0572], ["Se", 0.5133, 0.1578, 0.9925], ["Se", 0.512, 0.1609, 0.1242], ["Mo", 0.0154, 0.8266, 0.0571], ["Se", 0.6791, 0.4938, 0.9905], ["Se", 0.6763, 0.4905, 0.1222], ["Mo", 0.0133, 0.3266, 0.0575], ["Se", 0.6832, 0.993, 0.9943], ["Se", 0.6803, 0.9934, 0.1255], ["O", 0.371, 0.0112, 0.6836], ["Y", 0.0544, 0.3516, 0.8223], ["Y", 0.6402, 0.8052, 0.4771], ["O", 0.1006, 0.3916, 0.7347], ["O", 0.2073, 0.3176, 0.8554], ["O", 0.8858, 0.5659, 0.6506], ["O", 0.8348, 0.2631, 0.8601], ["O", 0.0018, 0.5108, 0.8068], ["O", 0.657, 0.4847, 0.5709], ["O", 0.5693, 0.2885, 0.6525], ["Y", 0.7332, 0.7011, 0.5936], ["O", 0.1107, 0.7216, 0.7184], ["Y", 0.7532, 0.0551, 0.6044], ["O", 0.1817, 0.9204, 0.249], ["O", 0.8694, 0.2842, 0.647], ["Y", 0.0601, 0.724, 0.8126], ["Y", 0.6145, 0.4917, 0.4829], ["O", 0.667, 0.8466, 0.5679], ["O", 0.8628, 0.9428, 0.8748], ["Y", 0.0659, 0.6798, 0.5883], ["Y", 0.3082, 0.1602, 0.6989], ["Y", 0.0093, 0.4854, 0.4712], ["O", 0.3944, 0.0283, 0.502], ["O", 0.5533, 0.2824, 0.4593], ["Y", 0.8445, 0.261, 0.3633], ["Y", 0.8822, 0.9612, 0.3556], ["O", 0.2003, 0.1916, 0.7632], ["Y", 0.9577, 0.7488, 0.2431], ["O", 0.9692, 0.8186, 0.595], ["Y", 0.0852, 0.0736, 0.8339], ["Y", 0.9667, 0.4872, 0.7155], ["Y", 0.7819, 0.7247, 0.822], ["O", 0.8438, 0.558, 0.2104], ["Y", 0.4247, 0.7318, 0.6016], ["O", 0.9808, 0.4827, 0.3807], ["O", 0.5244, 0.5986, 0.4402], ["Y", 0.1965, 0.616, 0.3531], ["Y", 0.4273, 0.0378, 0.5954], ["O", 0.2793, 0.8495, 0.8101], ["Y", 0.3165, 0.4959, 0.4704], ["O", 0.8838, 0.8984, 0.2643], ["O", 0.731, 0.7064, 0.6846], ["Y", 0.598, 0.1569, 0.7133], ["Y", 0.667, 0.4457, 0.2537], ["O", 0.1903, 0.559, 0.6267], ["Y", 0.9701, 0.8391, 0.476], ["O", 0.9394, 0.1413, 0.7945], ["Y", 0.0532, 0.358, 0.5915], ["Y", 0.0042, 0.1725, 0.4689], ["O", 0.6502, 0.8105, 0.3627], ["O", 0.7407, 0.3719, 0.3163], ["O", 0.9468, 0.473, 0.5548], ["O", 0.4266, 0.3944, 0.7004], ["O", 0.1114, 0.3865, 0.5061], ["O", 0.3285, 0.8392, 0.3582], ["O", 0.682, 0.8309, 0.7911], ["Y", 0.6367, 0.8335, 0.7096], ["Y", 0.2951, 0.4833, 0.6876], ["O", 0.411, 0.6959, 0.5156], ["O", 0.0592, 0.7033, 0.3088], ["Y", 0.4467, 0.3759, 0.6031], ["Y", 0.3156, 0.8094, 0.4853], ["O", 0.6788, 0.5066, 0.3981], ["Y", 0.1896, 0.9252, 0.3404], ["O", 0.9947, 0.8749, 0.7903], ["Y", 0.4281, 0.0501, 0.8356], ["O", 0.6493, 0.16, 0.5635], ["O", 0.3104, 0.1469, 0.5968], ["Y", 0.0178, 0.1629, 0.711], ["Y", 0.2355, 0.2759, 0.352], ["Y", 0.0871, 0.0565, 0.5926], ["O", 0.2809, 0.1071, 0.8595], ["O", 0.995, 0.1896, 0.3735], ["O", 0.3132, 0.5066, 0.3495], ["O", 0.3232, 0.1319, 0.3831], ["O", 0.1697, 0.2811, 0.6398], ["O", 0.2904, 0.8203, 0.5768], ["O", 0.7647, 0.7063, 0.5027], ["O", 0.8782, 0.635, 0.8694], ["O", 0.0839, 0.0139, 0.6794], ["O", 0.5663, 0.2843, 0.8692], ["O", 0.6242, 0.1409, 0.3823], ["Y", 0.6515, 0.4838, 0.7187], ["Y", 0.8731, 0.5927, 0.3573], ["O", 0.4045, 0.3801, 0.5168], ["O", 0.2251, 0.2828, 0.4357], ["O", 0.1085, 0.0698, 0.3132], ["O", 0.5703, 0.0089, 0.884], ["Y", 0.7761, 0.4353, 0.8307], ["O", 0.4118, 0.7014, 0.7043], ["Y", 0.7312, 0.0211, 0.828], ["O", 0.5438, 0.9225, 0.45], ["Y", 0.3332, 0.8334, 0.7276], ["O", 0.7534, 0.0605, 0.3119], ["O", 0.6061, 0.5007, 0.8038], ["O", 0.0745, 0.7159, 0.4953], ["Y", 0.6198, 0.1369, 0.475], ["O", 0.8548, 0.956, 0.446], ["O", 0.7514, 0.3542, 0.746], ["O", 0.8202, 0.0091, 0.6794], ["Y", 0.7583, 0.3735, 0.6022], ["O", 0.5675, 0.0007, 0.7699], ["O", 0.7509, 0.6313, 0.2971], ["O", 0.4768, 0.5766, 0.6166], ["O", 0.2177, 0.613, 0.4375], ["Y", 0.5575, 0.5896, 0.3539], ["O", 0.8536, 0.6212, 0.7607], ["Y", 0.3897, 0.3126, 0.8214], ["O", 0.8496, 0.2582, 0.4534], ["O", 0.55, 0.9465, 0.6448], ["O", 0.4733, 0.3807, 0.3125], ["Y", 0.5505, 0.2844, 0.3703], ["O", 0.1091, 0.0443, 0.5018], ["O", 0.46, 0.1931, 0.7669], ["O", 0.987, 0.8301, 0.3869], ["Y", 0.5493, 0.9308, 0.363], ["Y", 0.9591, 0.7918, 0.6989], ["Y", 0.3236, 0.1734, 0.4769], ["O", 0.952, 0.1351, 0.5612], ["H", 0.7898, 0.8439, 0.2551], ["H", 0.0746, 0.0485, 0.2769], ["H", 0.2238, 0.9985, 0.2262], ["H", 0.7706, 0.0498, 0.275], ["H", 0.5933, 0.0489, 0.919], ["H", 0.821, 0.2576, 0.8983], ["H", 0.5574, 0.2807, 0.9076], ["H", 0.857, 0.931, 0.9132]]}, "structure_after_r2scan": {"lattice_angstrom": [[11.46, 0.0, 0.0], [-5.73, 9.924, 0.0], [0.0, 0.0, 24.918]], "sites_fractional": [["Mo", 0.1674, 0.6033, 0.0566], ["Se", 0.8321, 0.2697, 0.9923], ["Se", 0.8339, 0.2705, 0.125], ["Mo", 0.332, 0.9353, 0.0575], ["Se", 0.9995, 0.6018, 0.99], ["Se", 0.0023, 0.6034, 0.1239], ["Mo", 0.1673, 0.1038, 0.0568], ["Se", 0.8321, 0.7686, 0.9912], ["Se", 0.8348, 0.7715, 0.1241], ["Mo", 0.3328, 0.4361, 0.0573], ["Se", 0.0015, 0.1056, 0.9909], ["Se", 0.0018, 0.1044, 0.1243], ["Mo", 0.4999, 0.7699, 0.0581], ["Se", 0.1666, 0.4361, 0.9901], ["Se", 0.167, 0.4376, 0.1241], ["Mo", 0.4981, 0.2701, 0.0577], ["Se", 0.1658, 0.9354, 0.99], ["Se", 0.1652, 0.9358, 0.1231], ["Mo", 0.6663, 0.6038, 0.0586], ["Se", 0.3335, 0.2708, 0.9898], ["Se", 0.332, 0.2695, 0.1244], ["Mo", 0.8346, 0.9379, 0.0578], ["Se", 0.5002, 0.6036, 0.9911], ["Se", 0.4985, 0.6026, 0.1248], ["Mo", 0.6659, 0.1029, 0.0587], ["Se", 0.3347, 0.7705, 0.9903], ["Se", 0.3322, 0.7694, 0.1243], ["Mo", 0.8342, 0.4378, 0.0584], ["Se", 0.4982, 0.1037, 0.9924], ["Se", 0.4978, 0.1027, 0.1247], ["Mo", 0.9993, 0.768, 0.0569], ["Se", 0.6675, 0.4386, 0.9919], ["Se", 0.6648, 0.4351, 0.1245], ["Mo", 0.0007, 0.2709, 0.0578], ["Se", 0.6672, 0.9364, 0.992], ["Se", 0.6673, 0.9364, 0.125], ["O", 0.3764, 0.0264, 0.6826], ["Y", 0.0577, 0.3647, 0.822], ["Y", 0.6458, 0.8202, 0.4756], ["O", 0.0968, 0.395, 0.7356], ["O", 0.2111, 0.3285, 0.8555], ["O", 0.8797, 0.5885, 0.6483], ["O", 0.8366, 0.278, 0.8567], ["O", 0.0076, 0.5263, 0.8033], ["O", 0.6543, 0.5057, 0.5724], ["O", 0.5673, 0.3004, 0.6518], ["Y", 0.7622, 0.7228, 0.5922], ["O", 0.1105, 0.7421, 0.7172], ["Y", 0.7565, 0.0716, 0.6047], ["O", 0.191, 0.9448, 0.2515], ["O", 0.8548, 0.291, 0.6458], ["Y", 0.0661, 0.7383, 0.8114], ["Y", 0.6199, 0.5082, 0.4826], ["O", 0.6699, 0.852, 0.5718], ["O", 0.8639, 0.9468, 0.8767], ["Y", 0.0702, 0.6918, 0.5905], ["Y", 0.3161, 0.1751, 0.6988], ["Y", 0.0164, 0.5031, 0.4719], ["O", 0.3962, 0.0434, 0.5016], ["O", 0.5599, 0.3003, 0.4583], ["Y", 0.8509, 0.2812, 0.3635], ["Y", 0.887, 0.9782, 0.3584], ["O", 0.2074, 0.2016, 0.7643], ["Y", 0.9631, 0.7753, 0.2466], ["O", 0.9839, 0.843, 0.5877], ["Y", 0.0913, 0.0855, 0.8356], ["Y", 0.976, 0.5045, 0.711], ["Y", 0.7838, 0.7345, 0.8239], ["O", 0.8478, 0.5953, 0.2052], ["Y", 0.446, 0.7575, 0.5998], ["O", 0.9883, 0.5025, 0.3817], ["O", 0.5243, 0.6104, 0.4411], ["Y", 0.204, 0.6329, 0.3548], ["Y", 0.4297, 0.0538, 0.5942], ["O", 0.2869, 0.8621, 0.806], ["Y", 0.3239, 0.5125, 0.4811], ["O", 0.8893, 0.9258, 0.2631], ["O", 0.7238, 0.7174, 0.6813], ["Y", 0.608, 0.1734, 0.7108], ["Y", 0.6796, 0.4725, 0.2555], ["O", 0.137, 0.559, 0.6408], ["Y", 0.9817, 0.8595, 0.4797], ["O", 0.9469, 0.1511, 0.7973], ["Y", 0.044, 0.3689, 0.5937], ["Y", 0.0097, 0.1918, 0.47], ["O", 0.6555, 0.8276, 0.3663], ["O", 0.7529, 0.3954, 0.316], ["O", 0.9429, 0.4876, 0.5542], ["O", 0.4291, 0.414, 0.6975], ["O", 0.1142, 0.4039, 0.5105], ["O", 0.3322, 0.857, 0.3636], ["O", 0.689, 0.8427, 0.7902], ["Y", 0.6421, 0.8535, 0.7098], ["Y", 0.289, 0.4949, 0.686], ["O", 0.4272, 0.7238, 0.514], ["O", 0.0658, 0.7242, 0.31], ["Y", 0.443, 0.3895, 0.6028], ["Y", 0.3215, 0.8258, 0.484], ["O", 0.6828, 0.525, 0.3975], ["Y", 0.1964, 0.9454, 0.3428], ["O", 0.9975, 0.8888, 0.7906], ["Y", 0.4366, 0.0621, 0.8326], ["O", 0.6494, 0.1743, 0.5626], ["O", 0.313, 0.1638, 0.5975], ["Y", 0.0237, 0.1712, 0.7135], ["Y", 0.2317, 0.2957, 0.3538], ["Y", 0.0917, 0.0787, 0.5931], ["O", 0.2882, 0.1165, 0.8595], ["O", 0.0013, 0.209, 0.3741], ["O", 0.319, 0.5251, 0.3432], ["O", 0.3295, 0.1577, 0.3825], ["O", 0.158, 0.2873, 0.6409], ["O", 0.299, 0.8297, 0.5783], ["O", 0.7729, 0.7228, 0.5011], ["O", 0.8854, 0.6457, 0.8693], ["O", 0.0903, 0.0263, 0.6793], ["O", 0.5734, 0.2919, 0.8683], ["O", 0.6291, 0.1605, 0.3812], ["Y", 0.6546, 0.5001, 0.7174], ["Y", 0.8833, 0.6173, 0.3608], ["O", 0.4119, 0.3908, 0.5159], ["O", 0.23, 0.3077, 0.4371], ["O", 0.1106, 0.0859, 0.3154], ["O", 0.5765, 0.0162, 0.8828], ["Y", 0.781, 0.4482, 0.8273], ["O", 0.4175, 0.7163, 0.6978], ["Y", 0.7377, 0.0311, 0.8275], ["O", 0.5542, 0.9438, 0.4498], ["Y", 0.333, 0.845, 0.7227], ["O", 0.7581, 0.0773, 0.3136], ["O", 0.6097, 0.5116, 0.8041], ["O", 0.0834, 0.7319, 0.4951], ["Y", 0.6254, 0.1554, 0.4744], ["O", 0.8623, 0.975, 0.4472], ["O", 0.7563, 0.3733, 0.7423], ["O", 0.8284, 0.023, 0.6783], ["Y", 0.7542, 0.3889, 0.6011], ["O", 0.5808, 0.0162, 0.7676], ["O", 0.7689, 0.659, 0.2989], ["O", 0.3971, 0.551, 0.607], ["O", 0.2263, 0.6238, 0.4391], ["Y", 0.5595, 0.6071, 0.3546], ["O", 0.8545, 0.6379, 0.761], ["Y", 0.3952, 0.3241, 0.8216], ["O", 0.8547, 0.2764, 0.4531], ["O", 0.5578, 0.968, 0.6456], ["O", 0.4942, 0.4085, 0.309], ["Y", 0.5575, 0.3048, 0.3692], ["O", 0.1158, 0.0689, 0.5022], ["O", 0.4673, 0.2079, 0.766], ["O", 0.996, 0.8508, 0.3894], ["Y", 0.5549, 0.9498, 0.3636], ["Y", 0.9598, 0.8091, 0.7019], ["Y", 0.3288, 0.1913, 0.4751], ["O", 0.9501, 0.1503, 0.5604], ["H", 0.7968, 0.878, 0.2512], ["H", 0.0713, 0.0685, 0.28], ["H", 0.2265, 0.0295, 0.233], ["H", 0.7836, 0.0657, 0.2781], ["H", 0.596, 0.0552, 0.9181], ["H", 0.8064, 0.2628, 0.8935], ["H", 0.5664, 0.2888, 0.9068], ["H", 0.857, 0.9341, 0.9149]]}, "definitions": "The barrier for holes is the channel's valence edge less the insulator's, and that for electrons is the insulator's conduction edge less the channel's. By our own rule, the glass's valence edge passes over one filled level for every 20 anions, which in oxides usually puts it 0.2 to 0.7 eV under the highest, and with nitrogen can put it further. Its conduction edge passes over up to as many empty levels that are spread over fewer than ten atoms.", "run_times": ["r²SCAN and HSE06 on the channel in our DFT code, 2 runs (3 to 12 atoms): 10 to 58 s each on 16 vCPUs (AMD EPYC).", "melt, quench and vibrations of the glass with PET-MAD, 6 runs (100 atoms): 794 to 1,457 s each on 4 vCPUs (AMD EPYC, Intel Xeon).", "r²SCAN relaxation of the glass in our DFT code, 6 runs (100 atoms): 71 to 793 s each on 16 vCPUs (AMD EPYC, Intel Xeon).", "levels of the glass in our DFT code, once with HSE06 and twice with dielectric-dependent PBE0, 6 runs (100 atoms): 268 to 374 s each on 16 vCPUs (AMD EPYC, Intel Xeon).", "melt and quench of the film with PET-MAD, 16 runs (127 atoms): 957 to 2,877 s each on 4 vCPUs (AMD EPYC, Intel Xeon).", "relaxation of the sheet on the film with PET-MAD and D3, 16 runs (163 atoms): 253 to 617 s each on 4 vCPUs (AMD EPYC, Intel Xeon).", "r²SCAN+rVV10 relaxation of the stack in our DFT code, 16 runs (163 atoms): 69 to 204 s each on 16 vCPUs (AMD EPYC, Intel Xeon)."]}